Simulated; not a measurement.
{"formula": "Ti5Rh4Ga", "space_group": "P4/mmm", "property": "plasma frequency and Fermi velocity", "method": {"name": "r²SCAN", "program": "The DFT code and BoltzTraP2 26.3.1", "known_error": "In our tests on 28 metals, its plasma frequencies missed the measured ones by 13% in the median and were mostly too high, most of all in the magnets Fe and FeSn, at 1.7 and 2.6 times the measured."}, "notes": ["BoltzTraP2 interpolated the bands from 2205 irreducible k-points. The sums over the Fermi surface are at 300 K, without spin–orbit coupling. The plasma frequency is Drude's, unscreened. All electrons are taken to have one mean free path λ, which isn't calculated. Correlations that make electrons heavier are left out.", "These are the figures of the magnetic order that is given, and can change much with that order."], "caution": "The crystal's structure or ground state is in some doubt; see the notes after the results.", "values": {"plasma_frequency_eV": 4.48, "rms_fermi_velocity_1e5_m_per_s": 3.33, "resistivity_times_mean_free_path_1e-16_ohm_m2": 8.7, "lowest_plasma_frequency_eV": 2.88, "highest_plasma_frequency_eV": 5.09, "resistivity_times_mean_free_path_along_best_axis_1e-16_ohm_m2": 6.84, "resistivity_times_mean_free_path_along_worst_axis_1e-16_ohm_m2": 19.2, "spin_polarisation_of_current_percent": -3}, "structure": {"cell": {"a": 3.198, "c": 14.589}, "sites": [["Ti", "1a", 0, 0, 0], ["Ti", "2g", 0, 0, 0.1986], ["Ti", "2g", 0, 0, 0.3963], ["Rh", "2h", 0.5, 0.5, 0.0998], ["Rh", "2h", 0.5, 0.5, 0.3002], ["Ga", "1d", 0.5, 0.5, 0.5]], "relaxed_in": "r²SCAN", "starting_structure": "a calculated one from the Alexandria database"}, "ground_state": {"method": "r²SCAN", "program": "dft", "energy_above_hull_meV_per_atom": 81, "magnetic_order": "ferromagnetic", "kind_of_order_is_decided_in_this_method": false}, "notes_on_the_results": {"notes": ["The plasma frequency is 5.09 eV in the ab plane and 2.88 along c, with a root mean square of 4.48.", "The resistivity times λ is 6.84 × 10⁻¹⁶ Ω m² in the ab plane and 19.2 along c, with a harmonic mean of 8.70.", "The mean plasma frequency is 3.11 eV for the majority spin and 3.22 eV for the minority spin, which add in squares. In these sums the two spins have 0.57 and 0.47 states per eV and atom, with root-mean-square velocities of 3.12 and 3.56 × 10⁵ m/s. With one relaxation time, the current's spin polarisation is 3%, in favour of the minority spin.", "The remaining notes are on the crystal's structure and ground state.", "The magnetic order is undecided, since the lowest states are too close to rank with confidence. DFT often gives a metal weak moments that the real one lacks, so this one's may not be real."]}, "run_times": {"this_property": ["r²SCAN single point with band energies, 13 runs (10 atoms, 576 k-points, spin-polarised): from 16 s (bands at 63 k-points) to 62 s (bands at 363 k-points) on 16 vCPUs, summing to 7.2 min.", "BoltzTraP2, band interpolation and Boltzmann transport, 5 runs (10 atoms, 20 bands): from 12 s (63 irreducible k-points) to 74 s (2,205 irreducible k-points) on 4 vCPUs (AMD EPYC), summing to 2.2 min.", "Together these used 2.1 vCPU-hours."]}}